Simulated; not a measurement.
{"formula": "Ca4GaSn", "space_group": "C2/c", "property": "orbital make-up of the electronic states", "method": {"name": "r²SCAN, with Löwdin's projections of the states", "program": "our DFT code", "known_error": "In our tests on 61 crystals, our DFT code and VASP agreed within 0.05 eV on a centre and 1 point on a share nine times in ten, but another choice of orbitals often changes a share by 10 to 60% of itself, and typically moves a centre by 0.1 eV, or by 0.3 for an early metal's d and 0.7 for a metal's p."}, "notes": ["Our DFT code projects the states on free atoms' orbitals, made orthogonal by Löwdin's method, and our own script averages over energy, so counts and shares are approximate.", "A shell's centre is the mean energy of the middle 80% of its filled states, over all its element's atoms, and its marks are the means around their 10% and 90% points. Its count includes its share of the bonds, so a formally empty shell has one too.", "Energies are from the Fermi level, and states are counted down to −17 eV. A shell may have gaps between its marks, so its centre is a mean and needn't be a level. Weight in a distant band can pull a mark far out, and the centre too.", "Densities of states are of both spins, and are converged to about 5%, except beside narrow peaks and in dips. Those at the Fermi level are averaged over about 0.1 eV, so beside a steep edge they take in its tail.", "The rest of the states lies in shells that aren't named, such as most elements' outer s, or in no orbital, as between the atoms. Most metals' empty p shells aren't projected on, so their neighbours' counts and shares take in part of that weight.", "The empty d shell of Ca is projected on for the shares, and not for the counts.", "The d shell of Ca is wide enough to take in part of the neighbours' states, so its weight at the Fermi level can be too high.", "These states are calculated without spin–orbit coupling, which would split Sn 5p."], "structure": {"cell": {"a": 9.783, "b": 14.162, "c": 6.63, "beta": 120.02}, "sites": [["Ca", "8f", 0.1225, 0.1716, 0.0795], ["Ca", "8f", 0.2041, 0.4426, 0.2791], ["Ga", "4e", 0, 0.0092, 0.25], ["Sn", "4e", 0, 0.6399, 0.25]], "relaxed_in": "r²SCAN", "starting_structure": "a calculated one from the Alexandria database"}, "values": {"filled_shells": {"Ga 4s": {"electrons_per_atom": 1.6, "centre_eV": -5.81, "lower_mark_eV": -6.9, "upper_mark_eV": -3.2}, "Ga 4p": {"electrons_per_atom": 3.5, "centre_eV": -1.19, "lower_mark_eV": -3.2, "upper_mark_eV": -0.4}, "Sn 5s": {"electrons_per_atom": 1.7, "centre_eV": -7.22, "lower_mark_eV": -7.5, "upper_mark_eV": -5.5}, "Sn 5p": {"electrons_per_atom": 4.4, "centre_eV": -1.73, "lower_mark_eV": -2.8, "upper_mark_eV": -0.8}}, "states_at_the_fermi_level_per_eV_per_atom": 0.39, "mean_states_per_eV_per_atom_in_ranges_from_the_fermi_level": {"−1.5 to 0 eV": 0.62, "−0.3 to 0 eV": 0.14, "0 to 0.3 eV": 0.71, "0 to 1.5 eV": 0.85}, "shares_at_the_fermi_level_percent": {"Ca 3d": 52, "Ga 4p": 15, "Sn 5p": 5, "Ga 4s": 1, "Sn 5s": 1, "the rest": 26}, "states_at_the_fermi_level_per_eV_per_atom_of_its_element": {"Ca 3d": 0.3, "Ga 4s": 0.03, "Ga 4p": 0.36, "Sn 5s": 0.023, "Sn 5p": 0.11}}, "ground_state": {"method": "r²SCAN", "program": "our DFT code", "energy_above_hull_meV_per_atom": 58, "magnetic_order": "none"}, "notes_on_the_results": {"notes": ["Within 1.5 eV of the Fermi level the density of states, per eV and atom and averaged over about 0.1 eV, is highest (1.33) at +1.40 eV. Within 1.5 eV of the Fermi level it is lowest (0.10) at −0.20 eV."]}, "run_times": {"this_property": ["Our DFT code, r²SCAN single point with density of states, 2 runs (12 atoms, 150 k-points, 972-point k-mesh for the density of states): 62 to 67 s each on 16 vCPUs (AMD EPYC).", "Of these, the runs added for the analysis of the shells (methods run: r²SCAN) used 18 vCPU-minutes.", "Of these, the runs added for the analysis of the Fermi level (methods run: r²SCAN) used 17 vCPU-minutes.", "A calculation may also rest on runs that weren't added for it."]}}